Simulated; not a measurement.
{"formula": "Fe8Al2Si", "space_group": "C2/m", "property": "magnetic moments under pressure", "method": {"name": "r²SCAN, from cells of slightly less and more volume with the shape and atoms relaxed, at 0 K", "program": "dft", "known_error": "In our tests of r²SCAN on three strongly magnetic metals, the net moment's fall with pressure was within 12% of the measured one in two of them, but three times too small in YFe₂, and in 29 crystals whose d ln m/d ln V was 1 or more, another meta-GGA found no magnetic order in half, and typically differed by a factor of two in the rest."}, "notes": ["The remaining notes are on the crystal's structure and ground state.", "r²SCAN puts the magnetic metals Cr, Fe and Co too low in energy beside many of their compounds, so one that has been made can seem unstable, most of all where that element is among its competing phases.", "r²SCAN can give a metal moments that are too large, or that the real one lacks, and can choose the wrong order."], "values": {"log_moment_slope_with_log_volume": 0.81, "hydrostatic_bulk_modulus_GPa": 149}, "structure": {"cell": {"a": 11.955, "b": 4.052, "c": 6.144, "beta": 117.67}, "sites": [["Fe", "4i", 0.0858, 0, 0.4488], ["Fe", "4i", 0.1803, 0, 0.8983], ["Fe", "4i", 0.3632, 0, 0.8289], ["Fe", "4i", 0.4638, 0, 0.2704], ["Al", "4i", 0.2807, 0, 0.3632], ["Si", "2a", 0, 0, 0]], "relaxed_in": "r²SCAN", "starting_structure": "a calculated one from the Alexandria database"}, "ground_state": {"method": "r²SCAN", "program": "dft", "energy_above_hull_meV_per_atom": 41, "magnetic_order": "ferromagnetic"}, "notes_on_the_results": {"notes": ["With 2% less and more volume (steps of 0.02 in ln V), and the shape and atoms relaxed, in the same magnetic order, the pressure changes by +3.05 and −2.89 GPa, which is a bulk modulus of 149 GPa. Each 1% of volume changes a by 0.31%, b by 0.39% and c by 0.32%, and the angles too.", "The integral of the spin density's size, which is 2.03 μB per atom, changes by −1.70% when squeezed and by +1.54% when stretched, so d ln m/d ln V is 0.81. The net moment changes by −0.342 and +0.300 μB per formula unit."]}, "run_times": {"this_property": ["r²SCAN relaxation in a fixed cell, 9 runs (11 atoms, 672 k-points, spin-polarised): from 34 s (2 steps) to 56 s (4 steps) on 16 vCPUs (AMD EPYC), summing to 6.8 min."]}}